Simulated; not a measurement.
{"formula": "C15H15F3N2O2S", "space_group": "P-1", "property": "refractive index and optical absorption", "method": {"name": "r²SCAN+rVV10 by independent particles, moved to HSE06's gap, without excitons, local fields, phonons or spin–orbit coupling", "program": "dft", "known_error": "In our tests on three crystals of molecules or rare-gas atoms the refractive index was 6 to 9% too high, partly because their relaxed cells are denser than the measured ones."}, "notes": ["Local fields, which are strong in a molecule or a molecular ion, would lower the index most along its bonds, and can halve the birefringence, though they hardly changed a carbonate's.", "The onsets rest on HSE06's gap, which is too narrow in such crystals, and leave out excitons, which lower a real edge and so take back much of that error, or reverse it. In our two tests, that gap lay 0.3 and 0.4 eV above the measured edge of absorption.", "Coordinates of k are in the reciprocal axes of the conventional cell.", "The remaining notes are on the crystal's structure and ground state.", "In a crystal of molecules, the gap in r²SCAN+rVV10 was typically 35 to 45% narrower than by G₀W₀ in our tests."], "values": {"refractive_index_at_long_wavelengths": 1.75, "electronic_permittivity": 3.05, "refractive_index_at_589_nm": 1.8, "refractive_index_at_589_nm_by_polarisation": {"at 41° from c": 1.69, "at 48° from b": 1.81, "at 23° from a": 1.88}, "birefringence_at_long_wavelengths": 0.142, "birefringence_at_589_nm": 0.19, "abbe_number": 18, "onset_of_direct_absorption_at_1_per_μm_eV": 3.85, "onset_above_band_gap_eV": 0.08, "onset_of_direct_absorption_at_10_per_μm_eV": 3.86, "direct_absorption_at_589_nm_per_μm": 0, "efficiency_of_an_ideal_solar_cell_0.5_μm_thick_by_direct_absorption_percent": 0.2}, "structure": {"cell": {"a": 7.19, "b": 9.17, "c": 12.319, "alpha": 73.96, "beta": 88.47, "gamma": 69.01}, "sites": [["C", "2i", 0.0044, 0.3922, 0.1432], ["C", "2i", 0.005, 0.2182, 0.6768], ["C", "2i", 0.1158, 0.4886, 0.1632], ["C", "2i", 0.1185, 0.6978, 0.2421], ["C", "2i", 0.1311, 0.2265, 0.1335], ["C", "2i", 0.147, 0.13, 0.3498], ["C", "2i", 0.1821, 0.8023, 0.9134], ["C", "2i", 0.197, 0.5656, 0.8573], ["C", "2i", 0.2201, 0.1031, 0.2484], ["C", "2i", 0.2291, 0.0142, 0.4527], ["C", "2i", 0.3458, 0.412, 0.8423], ["C", "2i", 0.3773, 0.9578, 0.2514], ["C", "2i", 0.3852, 0.8702, 0.4543], ["C", "2i", 0.4599, 0.8417, 0.3536], ["C", "2i", 0.4651, 0.7401, 0.5636], ["H", "2i", 0.0172, 0.3077, 0.5999], ["H", "2i", 0.0265, 0.243, 0.349], ["H", "2i", 0.0662, 0.8565, 0.3469], ["H", "2i", 0.0873, 0.0763, 0.0386], ["H", "2i", 0.1544, 0.139, 0.7162], ["H", "2i", 0.1312, 0.7841, 0.1634], ["H", "2i", 0.1726, 0.0361, 0.5314], ["H", "2i", 0.2559, 0.2346, 0.0825], ["H", "2i", 0.2686, 0.6171, 0.2793], ["H", "2i", 0.2989, 0.3092, 0.8765], ["H", "2i", 0.3612, 0.4254, 0.752], ["H", "2i", 0.4316, 0.6423, 0.8702], ["H", "2i", 0.4355, 0.9359, 0.1729], ["H", "2i", 0.4169, 0.2703, 0.644], ["H", "2i", 0.4911, 0.3865, 0.8827], ["O", "2i", 0.0157, 0.6009, 0.2148], ["O", "2i", 0.289, 0.4645, 0.1397], ["N", "2i", 0.0116, 0.1671, 0.0746], ["N", "2i", 0.2811, 0.6727, 0.8736], ["S", "2i", 0.3057, 0.9101, 0.9484], ["F", "2i", 0.3379, 0.3463, 0.4339], ["F", "2i", 0.3734, 0.6294, 0.5816], ["F", "2i", 0.4365, 0.799, 0.6534]], "relaxed_in": "r²SCAN+rVV10", "starting_structure": "a measured one from the Crystallography Open Database"}, "ground_state": {"method": "r²SCAN+rVV10", "program": "dft", "energy_above_hull_meV_per_atom": 235, "magnetic_order": "none"}, "notes_on_the_results": {"notes": ["Every transition is moved up by 0.79 eV, which makes the least direct gap 3.85 eV, as in HSE06. The band gap in HSE06 is 3.76 eV, and without phonons nothing is absorbed between the two.", "The transition across r²SCAN+rVV10's least direct gap, at a point near k = (0.23, 0.23, −0.07), is weak: its Kane energy 2|p|²/m is 0.52 eV, as a mean over polarisations. The first transition at that point whose mean Kane energy is 1 eV or more lies 2.05 eV higher. But absorption is strong just above that gap, so the transition across the least direct gap doesn't describe the edge.", "Some polarisation reaches 1 per μm at 3.85 eV, and at 4.29 eV all of them do, a spread of 0.44 eV. The first polarisation lies at 30° from a and the last at 29° from c, 84° apart.", "Up to 11 eV, the mean ε₂, smoothed by 0.1 eV, has peaks of 2.8 at 4.0 eV, 4.4 at 6.2 eV and 1.0 at 7.7 eV."]}, "run_times": {"this_property": ["HSE06 single point with band energies (76 atoms, 12 k-points, bands at 7 k-points): 67 s on 32 vCPUs (Intel Xeon).", "r²SCAN+rVV10 single point with independent-particle optics (76 atoms, 24 k-points, 12-point k-mesh for the optics, 303 bands, k·p interpolation between the k-points): 35 s on 16 vCPUs (AMD EPYC).", "r²SCAN+rVV10 single point with independent-particle optics (76 atoms, 24 k-points, 1 k-point for the optics, 105 empty bands): 70 s on 16 vCPUs (Intel Xeon).", "Together these used 64 vCPU-minutes."]}}